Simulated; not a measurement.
{"formula": "Ti12Ga3Sn", "space_group": "Pmmm", "property": "electric field gradients and quadrupole couplings", "method": {"name": "r²SCAN", "program": "dft", "known_error": "In our tests on 74 crystals, none a known magnet or with a U, 83 quadrupole couplings lay typically 10% from the measured ones, but small ones can be far off, and in four salts with nearly degenerate d orbitals Fe's Mössbauer splittings were mostly 1.6 to 3 times too large."}, "notes": ["The gradients are for atoms at rest. Vzz is the tensor's principal value of largest size. A coupling is the size of eQVzz/h, for the isotope's tabulated quadrupole moment Q (Stone, IAEA, INDC(NDS)-0833, 2021). A site's number counts its element's sites in the structure's order.", "Spin–orbit coupling is left out, which can move the gradients at and beside Sn. In our tests it moved some heavy elements' by next to nothing, and Bi's in Bi₂Se₃ by over half.", "The gradients are those of the magnetic state, whose order, uneven filling of the orbitals or slight distortion can give a site a gradient or an asymmetry that the structure's symmetry forbids. Where it makes a site's atoms differ, the largest is given. An NQR line leaves out the hyperfine field of that order, which would split it.", "The remaining notes are on the crystal's structure and ground state.", "r²SCAN can give a metal moments that are too large, or that the real one lacks, and can choose the wrong order."], "caution": "Some of these results are doubtful; see the notes after them.", "structure": {"cell": {"a": 5.119, "b": 5.112, "c": 10.219}, "sites": [["Ti", "2i", 0.2487, 0, 0], ["Ti", "2j", 0.2426, 0, 0.5], ["Ti", "2r", 0, 0.5, 0.1221], ["Ti", "2r", 0, 0.5, 0.3691], ["Ti", "4v", 0.5, 0.248, 0.2433], ["Ga", "1f", 0.5, 0.5, 0], ["Ga", "2q", 0, 0, 0.2498], ["Sn", "1h", 0.5, 0.5, 0.5]], "relaxed_in": "r²SCAN", "starting_structure": "a calculated one from the Alexandria database"}, "values": {"sites": {"Ti1": {"Vzz_1e21_V_per_m2": 3.07, "asymmetry": 0.05, "isotope": "49Ti", "quadrupole_coupling_size_MHz": 18.3, "highest_NQR_line_MHz": 3.93}, "Ti2": {"Vzz_1e21_V_per_m2": 2.94, "asymmetry": 0.11, "isotope": "49Ti", "quadrupole_coupling_size_MHz": 17.5, "highest_NQR_line_MHz": 3.75}, "Ti3": {"Vzz_1e21_V_per_m2": 3.92, "asymmetry": 0.07, "isotope": "49Ti", "quadrupole_coupling_size_MHz": 23.4, "highest_NQR_line_MHz": 5.01}, "Ti4": {"Vzz_1e21_V_per_m2": 1.69, "asymmetry": 0.33, "isotope": "49Ti", "quadrupole_coupling_size_MHz": 10.1, "highest_NQR_line_MHz": 2.14}, "Ti5": {"Vzz_1e21_V_per_m2": 2.06, "asymmetry": 0.08, "isotope": "49Ti", "quadrupole_coupling_size_MHz": 12.3, "highest_NQR_line_MHz": 2.64}, "Ga1": {"Vzz_1e21_V_per_m2": -1.33, "asymmetry": 0.15, "Vzz_axis": "along c", "isotope": "69Ga", "quadrupole_coupling_size_MHz": 5.5, "highest_NQR_line_MHz": 2.76}, "Ga2": {"Vzz_1e21_V_per_m2": 0.15, "asymmetry": 0.82, "Vzz_axis": "along a", "isotope": "69Ga", "quadrupole_coupling_size_MHz": 0.638, "highest_NQR_line_MHz": 0.353}, "Sn": {"Vzz_1e21_V_per_m2": 2.1, "asymmetry": 0.1}}}, "ground_state": {"method": "r²SCAN", "program": "dft", "energy_above_hull_meV_per_atom": 21, "magnetic_order": "antiferromagnetic", "kind_of_order_is_decided_in_this_method": false}, "notes_on_the_results": {"notes": ["By Löwdin's projections, Ga1's p orbital along the axis of Vzz holds 1.01 electrons, and the two across it 1.00 each on average; Ga2's p orbital along the axis of Vzz holds 1.01 electrons, and the two across it 1.01 each on average. These counts move charge from anions to cations, so they compare only between sites with like neighbours, and to about 0.03 electron. In our tests an imbalance of under 0.2 electron followed the gradient poorly.", "At Ti1, Ti2, Ti3, Ti4, Ti5 and Sn, a coarser mesh of k-points may change the gradient by up to a quarter, or by 0.04 × 10²¹ V/m² where it is small.", "Where the asymmetry is near 1, Vzz's sign and axis say little.", "The remaining notes are on the crystal's structure and ground state.", "The magnetic order is undecided, since the lowest states are too close to rank with confidence."]}, "run_times": {"this_property": ["r²SCAN single point with electric field gradients, 2 runs (32 atoms, spin-polarised): 2.6 min (108 k-points) and 3.0 min (192 k-points) on 16 vCPUs (AMD EPYC).", "r²SCAN single point (32 atoms, 160 k-points, spin-polarised): 4.6 min on 16 vCPUs (Intel Xeon).", "Together these used 2.7 vCPU-hours."]}}